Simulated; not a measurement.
{"formula": "YbPd3", "space_group": "Pm-3m", "property": "optical response and colour of a metal", "method": {"name": "r²SCAN", "program": "dft", "known_error": "In our tests on 21 metals, its reflectance near 633 nm missed the measured one by 4 percentage points in the median, but by 19 to 28 in copper, TiN and AuAl₂, and in an earlier test by 38 in VN."}, "notes": ["The spectrum is that of independent particles, without local fields or spin–orbit coupling. The free electrons' damping isn't calculated, but taken as 0.1 eV. The transitions between bands are smeared by 0.1 eV, and their lifetimes, which would smooth peaks and dips, are left out.", "A reflectance is a flat surface's at normal incidence, and the colour is that of its mirror reflection in daylight. They and ε are means over polarisations. The film is free-standing and has that mean ε, and the sunlight is AM1.5G. The sphere is far smaller than the wavelength, and a value for a range is a mean over photon energy. The dip is the lowest clear local minimum from 390 to 750 nm, and its place is only rough.", "These are the figures of the magnetic order that is given, and can change much with that order. The plasma energy and colour can be far off if the moments are false. Correlation, which makes the electrons of a narrow f band heavier, is left out, so the real plasma energies are probably lower. r²SCAN misplaces the f levels of Yb, so the transitions from or to them are unreliable.", "The lowest plasmon is taken as the first energy at which ε₁ rises through zero with an ε₂ under 2, or under 5 if that zero is sharp. The strongest peak of energy loss can lie far higher. Over 8 eV ε₁ often grazes zero, so the plasmon can be many eV wide, and another zero could have counted. Its energy hasn't been tested against measurement.", "The remaining notes are on the crystal's structure and ground state.", "r²SCAN binds trivalent Yb too weakly, by about 0.6 eV for each Yb atom beyond its usual error, and divalent YbCl₂ by 0.4, in our tests against measurement. It also puts Yb's filled 4f levels too high, which narrows the gap of a compound of divalent Yb or closes it.", "r²SCAN can give a metal moments that are too large, or that the real one lacks, and can choose the wrong order."], "caution": "The crystal's structure or ground state is in some doubt; see the notes after the results.", "structure": {"cell": {"a": 4.076}, "sites": [["Yb", "1a", 0, 0, 0], ["Pd", "3c", 0, 0.5, 0.5]], "relaxed_in": "r²SCAN", "starting_structure": "a measured one from the Crystallography Open Database"}, "values": {"unscreened_plasma_energy_of_free_electrons_eV": 3.87, "lowest_plasmon_eV": 9.11, "interband_onset_eV": null, "reflectance_percent": {"450 nm": 50, "550 nm": 39, "633 nm": 38, "650 nm": 38}, "permittivity_at_633_nm": {"ε1": 5.4, "ε2": 11}, "dip_in_reflectance": {"wavelength_nm": 620, "reflectance_percent": 37}, "interband_ε2": {"0.5 eV": 18, "0.75 eV": 14, "1 eV": 13, "1.25 eV": 25, "1.5 eV": 16, "2 eV": 10, "3 eV": 17, "5 eV": 11}, "colour_CIELAB": {"L*": 70, "a*": -1, "b*": -10, "C*": 10}, "sunlight_absorbed_by_an_opaque_piece_percent": 50, "daylight_through_a_10_nm_film_percent": 33, "absorption_of_a_small_sphere_in_water_um2_per_um3": {"400 to 700 nm": 12, "700 to 1350 nm": 7.8}, "mean_interband_ε2_from_800_to_2500_nm": 18}, "ground_state": {"method": "r²SCAN", "program": "dft", "energy_above_hull_meV_per_atom": 0, "magnetic_order": "antiferromagnetic", "kind_of_order_is_decided_in_this_method": false}, "notes_on_the_results": {"notes": ["The mean ε₁ first rises through zero at 0.95 eV, but with an ε₂ of 12 that is too damped to count as a plasmon. The lowest zero that is sharp, or has little loss, is the plasmon at 9.11 eV.", "Up to 8 eV, the mean ε₂ of the transitions between bands has local peaks of 25 at 1.3 eV and 20 at 2.6 eV. It is already over 1 at 0.3 eV, the lowest energy that is looked at, so no onset is given. A clear window, in which it stays under 1 just above the plasmon, is looked for only where the plasmon lies under 5 eV.", "Between 0.5 and 5 eV, a small sphere of it in water absorbs with its most prominent peak at 1.84 eV, where its cross-section for each volume is 12 μm² per μm³ and ε is 3.5 + 12i. By 5 eV that cross-section has risen further, to 50. The sphere's plasmon needs ε₁ near −3.5 and a small ε₂.", "The remaining notes are on the crystal's structure and ground state.", "The magnetic order is undecided, since the lowest states are too close to rank with confidence."]}, "run_times": {"this_property": ["r²SCAN single point with independent-particle optics (8 atoms, 12×12×12 k-mesh, 81 empty bands, spin-polarised): 51 min on 4 vCPUs (AMD EPYC)."]}}